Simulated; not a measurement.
{"formula": "CaLaMnNbO6", "space_group": "Pc", "property": "piezoelectric response", "method": {"name": "r²SCAN+U (U = 1.7 eV on Mn), from the Berry phases and stresses of strained cells, the Born charges and the vibrations at Γ, at 0 K, with those charges from Berry phases, and with the electronic permittivity in HSE06, in its magnetic order and averaged over that order's domains", "program": "dft", "known_error": "In our tests of r²SCAN on three crystals like wurtzite, d₃₃ was 2 to 20% from the measured one, and a soft crystal's coefficients, or those whose electrons' and atoms' parts largely cancel, can be much further off; none of those tests was on a magnet."}, "notes": ["Perturbation theory here doesn't take r²SCAN with spin, so the electronic permittivity, on which k² and g rest in part, is HSE06's. In our tests HSE06's electronic permittivity was 5% below the measured one in MnO, and 7 to 25% below PBEsol+U's in four oxides.", "The coefficients are the independent ones of one structural domain, in Voigt's notation, with x along a and y in the plane of a and b. e is for a held strain, and d for a free crystal. Both change sign in the inverted crystal.", "The remaining notes are on the crystal's structure and ground state.", "In our tests on oxides of divalent Mn or Ni, the gap in r²SCAN with a U was mostly too narrow, by up to 1.8 eV.", "r²SCAN+U can choose the wrong magnetic order, or give one to a crystal that really has none."], "values": {"largest_longitudinal_e_C_per_m2": 0.52, "largest_longitudinal_d_pC_per_N": 4.0, "largest_shear_d_pC_per_N": 5.9, "size_of_hydrostatic_d_pC_per_N": 1.2, "largest_longitudinal_g_mV_m_per_N": 12.4, "largest_thickness_coupling_k2_percent": 0.4, "largest_shear_thickness_coupling_k2_percent": 0.6, "largest_clamped_film_e31f_C_per_m2": 0.65, "largest_harvesting_figure_GPa": 1.4, "e_C_per_m2": {"e11": 0.25, "e12": -0.44, "e13": -0.05, "e15": 0.03, "e24": -0.14, "e26": -0.06, "e31": -0.23, "e32": 0.14, "e33": -0.36, "e35": 0.31}, "d_pC_per_N": {"d11": 2.4, "d12": -3.2, "d13": 0.2, "d15": 0.1, "d24": -1.7, "d26": -1.0, "d31": -1.0, "d32": 2.4, "d33": -2.5, "d35": 4.9}, "elastic_constants_GPa": {"C11": 243, "C12": 111, "C13": 109, "C22": 229, "C23": 110, "C33": 220, "C44": 84.0, "C55": 70.5, "C66": 56.0, "C15": 2.1, "C25": -5.6, "C35": 6.0, "C46": 0.7}}, "structure": {"cell": {"a": 5.579, "b": 5.761, "c": 9.724, "beta": 124.86}, "sites": [["Ca", "2a", 0, 0.1952, 0], ["La", "2a", 0.4706, 0.2987, 0.4962], ["Mn", "2a", 0.2329, 0.2492, 0.7487], ["Nb", "2a", 0.7317, 0.2468, 0.2466], ["O", "2a", 0.0685, 0.0539, 0.2978], ["O", "2a", 0.3947, 0.4363, 0.1996], ["O", "2a", 0.4872, 0.0363, 0.693], ["O", "2a", 0.5999, 0.2833, 0.0102], ["O", "2a", 0.8762, 0.21, 0.4873], ["O", "2a", 0.9758, 0.4663, 0.8058]], "relaxed_in": "r²SCAN+U (U = 1.7 eV on Mn)", "starting_structure": "a calculated one from the Materials Project"}, "ground_state": {"method": "r²SCAN+U", "program": "dft", "energy_above_hull_meV_per_atom": 0, "magnetic_order": "antiferromagnetic"}, "notes_on_the_results": {"notes": ["The longitudinal e is largest in size along (x, y, z) = (−0.50, 0.00, 0.87), at −0.52 C/m². Of that, −0.02 comes from the electrons with the atoms held, and −0.50 from the atoms' shifts, to which the vibration at 115 cm⁻¹ (57% O and 19% Ca, by kinetic energy) gives −0.58.", "A plate's most nearly longitudinal thickness vibration has a coupling k² of up to 0.4%, with the plate's normal along (x, y, z) = (−0.49, 0.00, 0.87). Along it, the static permittivity with the cell held is 37.0, and the stiffness against stretching is 223 GPa. A shear thickness vibration's k² is up to 0.6%, with the normal along (x, y, z) = (−0.60, 0.67, 0.44). Its motion is along (x, y, z) = (0.30, 0.71, −0.64), with an e of 0.32 C/m² in size and a stiffness at zero field of 57.1 GPa. The static permittivity along that normal is 31.6.", "In a film that its substrate holds in the plane, the transverse coefficient e₃₁,f, which is the charge on its faces for a stretch in the plane, is up to 0.65 C/m² in size, with the film's normal along (x, y, z) = (−0.77, 0.00, 0.64). With that normal, e₃₁,f is +0.65 C/m² for a stretch along (x, y, z) = (0.00, 1.00, 0.00), against +0.12 for one across that. Of the +0.65, −0.10 comes from the electrons with the atoms held, and +0.75 from the atoms' shifts, which follow the vibration at 115 cm⁻¹ (57% O and 19% Ca, by kinetic energy). The harvesting figure e₃₁,f²/ε is up to 1.4 GPa, with the normal along (x, y, z) = (−0.85, 0.00, 0.53), where the film's relative permittivity is 33.3.", "In size, the largest longitudinal d is 4.0 pC/N, along c, which is (x, y, z) = (−0.57, 0.00, 0.82). The largest voltage coefficient g of a plate with electrodes on its faces, which is d over the free crystal's permittivity, both along its normal, is 12.4 mV m/N, along (x, y, z) = (−0.62, 0.00, 0.78). The largest shear coefficient of any cut is 5.9 pC/N in size, with the field along (x, y, z) = (−0.58, −0.58, 0.58), and the shear in a plane that contains the field. The hydrostatic coefficient, which is the polarisation that an equal pressure on all sides gives, is 1.2 pC/N in size.", "For comparison, the crystal was relaxed again and calculated wholly in PBEsol, with a U of 3.9 eV on Mn. Its volume there is 1.3% smaller. Its gap on the k-mesh is then 2.46 eV. That gives a largest longitudinal e of 0.47 C/m² and d of 4.1 pC/N. That relaxation, and any run in PBEsol with phonons or Berry phases, count in this record's times, but not in its values."]}, "run_times": {"this_property": ["r²SCAN+U finite-difference Γ-point phonons with their ground state (40 atoms, 32 k-points, spin-polarised): 1.8 h on 16 vCPUs (AMD EPYC).", "r²SCAN+U single point with Berry-phase polarisation, 134 runs (40 atoms, spin-polarised): from 59 s (54 k-points) to 1.7 min (45 k-points) on 16 vCPUs (AMD EPYC), summing to 2.9 h.", "HSE06 single point (40 atoms, 12 k-points, spin-polarised): 2.1 min on 16 vCPUs (AMD EPYC).", "HSE06 DFPT permittivity and Born charges with their ground state (40 atoms, 12 k-points, further k-points of its own for the field's response, spin-polarised): 21 min on 32 vCPUs (AMD EPYC).", "PBEsol+U single point (40 atoms, 16 k-points, spin-polarised): 49 s on 4 vCPUs (Intel Xeon Platinum 8488C).", "PBEsol+U single point (40 atoms, 80 k-points, spin-polarised): 72 s on 16 vCPUs (Intel Xeon).", "PBEsol+U relaxation (40 atoms, 16 k-points, spin-polarised, 6 steps): 6 s on one H100 GPU.", "PBEsol+U single point with band energies, 3 runs (40 atoms, 80 k-points, spin-polarised): from 1.9 min (bands at 107 k-points) to 2.2 min (bands at 15 k-points) on 16 vCPUs, summing to 6.1 min.", "PBEsol+U DFPT Γ-point phonons, permittivity and Born charges with their ground state (40 atoms, 32 k-points, further k-points of its own for the field's response, spin-polarised): 45 min on 16 vCPUs (AMD EPYC).", "PBEsol+U single point with Berry-phase polarisation, 13 runs (40 atoms, 45 k-points, spin-polarised): 40 to 58 s each on 16 vCPUs (AMD EPYC), summing to 11 min.", "Together these used 104 vCPU-hours and 6 s of an H100."]}}